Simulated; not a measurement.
{"formula": "Sc3PdO", "space_group": "Cmcm", "property": "orbital make-up of the electronic states", "method": {"name": "r²SCAN, with Löwdin's projections of the states", "program": "our DFT code", "known_error": "In our tests on 61 crystals, our DFT code and VASP agreed within 0.05 eV on a centre and 1 point on a share nine times in ten, but another choice of orbitals often changes a share by 10 to 60% of itself, and typically moves a centre by 0.1 eV, or by 0.3 for an early metal's d and 0.7 for a metal's p."}, "notes": ["Our DFT code projects the states on free atoms' orbitals, made orthogonal by Löwdin's method, and our own script averages over energy, so counts and shares are approximate.", "A shell's centre is the mean energy of the middle 80% of its filled states, over all its element's atoms, and its marks are the means around their 10% and 90% points. Its count includes its share of the bonds, so a formally empty shell has one too.", "What a shell has below the lowest energy that is counted, as in the 2s bands of N, O and F, is left out, so its count can be short.", "Energies are from the Fermi level, and states are counted down to −12 eV. A shell may have gaps between its marks, so its centre is a mean and needn't be a level. Weight in a distant band can pull a mark far out, and the centre too.", "Densities of states are of both spins, and are converged to about 5%, except beside narrow peaks and in dips. Those at the Fermi level are averaged over about 0.1 eV, so beside a steep edge they take in its tail.", "The rest of the states lies in shells that aren't named, such as most elements' outer s, or in no orbital, as between the atoms. Most metals' empty p shells aren't projected on, so their neighbours' counts and shares take in part of that weight.", "The d shell of Sc is wide enough to take in part of the neighbours' states, so its weight in the filled states and at the Fermi level can be too high."], "caution": "The crystal's structure or ground state is in some doubt; see the notes after the results.", "values": {"filled_shells": {"Sc 3d": {"electrons_per_atom": 1.7, "centre_eV": -1.92, "lower_mark_eV": -6.0, "upper_mark_eV": -0.2}, "Pd 4d": {"electrons_per_atom": 9.2, "centre_eV": -3.72, "lower_mark_eV": -4.1, "upper_mark_eV": -3.1}, "O 2p": {"electrons_per_atom": 5.0, "centre_eV": -6.38, "lower_mark_eV": -6.9, "upper_mark_eV": -5.3}}, "states_at_the_fermi_level_per_eV_per_atom": 0.77, "mean_states_per_eV_per_atom_in_ranges_from_the_fermi_level": {"−1.5 to 0 eV": 0.59, "−0.3 to 0 eV": 0.72, "0 to 0.3 eV": 0.86, "0 to 1.5 eV": 0.76}, "shares_at_the_fermi_level_percent": {"Sc 3d": 78, "Pd 4d": 5, "O 2p": 1, "the rest": 17}, "states_at_the_fermi_level_per_eV_per_atom_of_its_element": {"Sc 3d": 1.0, "Pd 4d": 0.18, "O 2p": 0.031}}, "structure": {"cell": {"a": 3.342, "b": 11.572, "c": 8.548}, "sites": [["Sc", "4c", 0, 0.0527, 0.25], ["Sc", "8f", 0, 0.3723, 0.0599], ["Pd", "4c", 0, 0.7479, 0.25], ["O", "4a", 0, 0, 0]], "relaxed_in": "r²SCAN", "starting_structure": "a calculated one from the Alexandria database"}, "ground_state": {"method": "r²SCAN", "program": "our DFT code", "energy_above_hull_meV_per_atom": 44, "magnetic_order": "none"}, "notes_on_the_results": {"notes": ["Within 1.5 eV of the Fermi level the density of states, per eV and atom and averaged over about 0.1 eV, is highest (1.17) at the upper end of that range. Within 1.5 eV of the Fermi level it is lowest (0.33) at −1.35 eV.", "The remaining notes are on the crystal's structure and ground state.", "The crystal lies 44 meV per atom above another structure of this formula, one built by analogy with a form of Sc₃AgO, in space group I4/mcm."]}, "run_times": {"this_property": ["Our DFT code, r²SCAN single point with density of states (10 atoms, 484 k-points, 3,200-point k-mesh for the density of states): 42 s on 16 vCPUs (AMD EPYC)."]}}